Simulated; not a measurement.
{"reaction": "Hf(NCO)(NMe2)3 → Hf(NMe2)3 + NCO", "what": "Loss of NCO from tris(dimethylamido)(isocyanato)hafnium as a radical, in the gas", "ligands": {"NCO": "isocyanato", "NMe2": "dimethylamido"}, "about": "Each species is calculated as one uncharged molecule in vacuum, in its lowest form found, whatever its form in a real solid, liquid or vapour. Molecules are chosen to fill series, and some have never been made.", "series": ["Loss of NCO from M(NCO)(NMe2)3 as a radical, in the gas", "Loss of X from Hf(NMe2)3X as a radical, in the gas", "Loss of NCO from Hf(NCO)Z3 as a radical, in the gas"], "method": {"program": "The DFT code, in Gaussian basis sets, with all electrons and scalar relativity (X2C).", "structures": "Shapes, conformers and spins were searched with the learned potential OrbMol-v2. The lowest few of each spin were then relaxed in PBE0-D3(BJ), which also gave the harmonic vibrations. That used x2c-TZVPPall on C and H, and the energies' basis on other atoms.", "energies": "Single points on those structures, each with a search for lower electronic states, in x2c-TZVPPall (quadruple zeta from K on) with added diffuse functions, and with no counterpoise correction. Open shells are unrestricted, and so is a singlet where that lowers it. Each species has the spin that is lowest in ωB97M-V, which is the main method. ωB97M(2) is a double hybrid. Its second-order term can fail badly for a partly filled d shell, above all in the first row.", "CCSD(T)": "On restricted Hartree–Fock orbitals, in x2c-TZVPPall, plus MP2's change on going to x2c-QZVPPall with added diffuse functions. Hf to Hg instead have cc-pwCVTZ-PP and cc-pwCVQZ-PP, with core potentials. The valence is correlated, with any shells just under it, and the rest is frozen. It isn't extrapolated to a complete basis.", "thermal_terms": "An ideal gas at 1 bar, of rigid rotors with PBE0-D3(BJ)'s unscaled harmonic vibrations. The entropy of modes under about 100 cm⁻¹ is damped by Grimme's formula. Only one conformer counts, so entropies and free energies of floppy molecules are rough. All the methods share these terms, and the spin–orbit shift.", "charges_and_bond_orders": "Intrinsic charges and spin populations come from the DFT code's own form of intrinsic atomic orbitals, and bond orders are Wiberg–Mayer indices in similar orbitals.", "spin_orbit_coupling": "Its shift is that of self-consistent two-component PBE0, in a triple-zeta basis with spin–orbit core potentials on heavy atoms. A light degenerate radical has its first-order lowering instead, and a free F, Cl or Br atom has its hydride's shift plus that lowering (an atom's from the DFT code's built-in PBE atom)."}, "check_against_measurements": "This reaction counts as unchecked, as the check had too few cases like it. On 30 measured transition metals' bond enthalpies (nearly all to F, Cl or methyl, and none of them to Zr or Hf), ωB97M-V is off by a mean of 18 kJ/mol (4.8%), and passes the marks that were set beforehand.", "check_of_the_search": "Of 139 random reactions that were searched again, with 2.5 times the effort and other random starts, 0 of 263 species and 2 of 32 saddles came out over 4 kJ/mol lower. The largest fall in a barrier was 41 kJ/mol (13%). The reaction enthalpies moved by a mean of 0.1 kJ/mol (0.04%). That leaves out 1 whose repeat hadn't ended.", "products_less_reactants": {"enthalpy_at_298_K_kJ_per_mol": {"ωB97M-V": 552.0, "PBE0-D3(BJ)": 540.7, "r²SCAN-D4": 534.4, "ωB97M(2)": 556.6, "CCSD(T)": 551.7}, "agreement": "The 5 values agree on its sign. They span 22 kJ/mol, or 4% of ωB97M-V's.", "its_parts_kJ_per_mol": {"ωB97M-V electronic energy": 560.8, "spin–orbit shift": -0.6, "PBE0-D3(BJ) zero-point energy": -9.0, "heating to 298 K": 0.8}, "PBE0-D3(BJ)_entropy_at_298_K_J_per_mol_K": 168, "ωB97M-V_Gibbs_energy_at_1_bar_kJ_per_mol": {"298 K": 502, "500 K": 466, "700 K": 430}, "D3(BJ)_dispersion's_part_of_PBE0's_value_kJ_per_mol": 12.1}, "the_broken_bond_in_PBE0-D3(BJ)": {"ligand": "NCO", "distances_Å": {"Hf–N": 2.074}, "bond_order": 0.72, "relaxed_force_constant_N_per_m": 260, "ligand's_intrinsic_charge_e": -0.52, "ligand's_Bader_charge_e": -0.75, "electronic_energy_to_part_the_unrelaxed_fragments_kJ_per_mol": 562, "their_relaxation_afterwards_kJ_per_mol": {"the rest": -11, "the ligand": -2}}, "ceilings_on_the_rate": {"method": "A rough ceiling, as no path was searched: the equilibrium constant, times the rate at which the two products would rejoin if every collision of hard spheres 5 Å across did so, and at most kT/h. A barrier to rejoining, a change of spin or the need to line up makes the real rate lower, perhaps by powers of ten. It's the forward rate alone, in the high-pressure limit, so a small molecule at a reactor's pressure can be far slower, and a surface far faster. The rates aren't checked against measurements, and an error of 10 kJ/mol changes one 8-fold at 300 °C. The methods share their entropies, whose error can be tenfold too, and isn't in the spread.", "200 °C": {"log10_of_the_rate_per_s": {"ωB97M-V": -42.2, "PBE0-D3(BJ)": -40.9, "r²SCAN-D4": -40.2, "ωB97M(2)": -42.7, "CCSD(T)": -42.1}, "spread_across_methods_in_powers_of_ten": 2.5, "in_ωB97M-V": {"set_by": "the products' parting", "ΔH_kJ_per_mol": 551, "log10_of_the_prefactor_of_exp(−ΔH/RT)_per_s": 18.6}}, "300 °C": {"log10_of_the_rate_per_s": {"ωB97M-V": -31.5, "PBE0-D3(BJ)": -30.5, "r²SCAN-D4": -29.9, "ωB97M(2)": -31.9, "CCSD(T)": -31.5}, "spread_across_methods_in_powers_of_ten": 2.0, "in_ωB97M-V": {"set_by": "the products' parting", "ΔH_kJ_per_mol": 550, "log10_of_the_prefactor_of_exp(−ΔH/RT)_per_s": 18.6}}, "400 °C": {"log10_of_the_rate_per_s": {"ωB97M-V": -24.0, "PBE0-D3(BJ)": -23.1, "r²SCAN-D4": -22.7, "ωB97M(2)": -24.4, "CCSD(T)": -24.0}, "spread_across_methods_in_powers_of_ten": 1.7, "in_ωB97M-V": {"set_by": "the products' parting", "ΔH_kJ_per_mol": 549, "log10_of_the_prefactor_of_exp(−ΔH/RT)_per_s": 18.6}}}, "species": [{"species": "Hf(NCO)(NMe2)3", "name": "tris(dimethylamido)(isocyanato)hafnium", "formula": "C7H18HfN4O", "spin": "singlet", "starts_relaxed": {"by the learned potential": 32, "by DFT, until clearly higher": 1}, "in_PBE0-D3(BJ)": {"bonds_to_the_centre": [{"ligand": "NCO", "count": 1, "distances_Å": {"Hf–N": 2.074}, "bond_order": 0.72, "relaxed_force_constant_N_per_m": 260, "ligand's_intrinsic_charge_e": -0.52}, {"ligand": "NMe2", "count": 3, "distances_Å": {"Hf–N": 2.014}, "bond_order": 1.02, "relaxed_force_constant_N_per_m": 323, "ligand's_intrinsic_charge_e": -0.29}], "angles_degrees": {"N–Hf–N": [108, 111]}, "centre's_charge_e": {"intrinsic": 1.39, "Bader": 2.47}, "dipole_moment_D": 4.02, "highest_filled_level_eV": -6.43, "orbital_gap_eV": 6.02, "zero_point_energy_kJ_per_mol": 675.3, "entropy_at_298_K_J_per_mol_K": 597, "strongest_harmonic_infrared_bands_[cm⁻¹,km/mol]": [[984, 350], [1297, 168], [2342, 2083], [2975, 526], [3015, 222]], "atoms_Å": "Hf 0.000 0.000 0.000; O -3.896 0.927 1.921; C -2.869 0.682 1.415; N -1.819 0.432 0.898; C 1.599 0.973 2.257; N 1.455 -0.169 1.382; C 2.365 -1.236 1.705; H 1.412 0.713 3.307; H 2.605 1.410 2.194; H 0.887 1.765 1.993; H 2.221 -2.079 1.028; H 3.411 -0.913 1.620; H 2.220 -1.597 2.733; C -0.547 -2.870 -0.247; N -0.102 -1.733 -1.020; C 0.143 -2.060 -2.399; H -0.735 -2.589 0.798; H -1.484 -3.291 -0.636; H 0.202 -3.674 -0.234; H -0.759 -2.450 -2.891; H 0.473 -1.177 -2.949; H 0.924 -2.827 -2.499; C -0.464 1.758 -2.300; N 0.523 1.457 -1.288; C 1.684 2.303 -1.374; H -0.065 1.614 -3.314; H -1.340 1.104 -2.204; H -0.827 2.792 -2.226; H 2.401 2.048 -0.592; H 1.423 3.364 -1.264; H 2.192 2.192 -2.342"}}, {"species": "Hf(NMe2)3", "name": "tris(dimethylamido)hafnium", "formula": "C6H18HfN3", "spin": "doublet", "⟨S²⟩_in_ωB97M-V": 0.752, "starts_relaxed": {"by the learned potential": 32, "by DFT, until clearly higher": 1}, "in_PBE0-D3(BJ)": {"bonds_to_the_centre": [{"ligand": "NMe2", "count": 3, "distances_Å": {"Hf–N": 2.024}, "bond_order": 1.01, "relaxed_force_constant_N_per_m": 302, "ligand's_intrinsic_charge_e": -0.33}], "angles_degrees": {"N–Hf–N": [120]}, "centre's_charge_e": {"intrinsic": 0.98, "Bader": 1.86}, "centre's_intrinsic_spin_population": 1.04, "dipole_moment_D": 0.32, "highest_filled_level_eV": -4.0, "orbital_gap_eV": 3.04, "zero_point_energy_kJ_per_mol": 639.5, "entropy_at_298_K_J_per_mol_K": 534, "strongest_harmonic_infrared_bands_[cm⁻¹,km/mol]": [[984, 354], [1293, 151], [2971, 678], [3010, 225], [3069, 131]], "atoms_Å": "Hf 0.000 0.000 0.000; C 2.575 1.302 -0.858; N 1.780 0.101 -0.957; C 2.414 -0.897 -1.779; H 2.723 1.781 -1.837; H 3.569 1.097 -0.437; H 2.100 2.036 -0.198; H 3.382 -1.215 -1.366; H 2.600 -0.523 -2.796; H 1.783 -1.784 -1.875; C -2.120 1.656 1.350; N -0.992 1.705 0.450; C -0.739 3.041 -0.024; H -1.969 2.306 2.224; H -3.052 1.972 0.860; H -2.275 0.643 1.735; H 0.094 3.054 -0.732; H -1.612 3.456 -0.546; H -0.493 3.728 0.798; C -0.179 -3.003 0.102; N -0.945 -1.782 0.170; C -2.350 -2.036 0.350; H 0.892 -2.793 0.006; H -0.301 -3.609 1.011; H -0.474 -3.627 -0.754; H -2.553 -2.567 1.292; H -2.920 -1.104 0.363; H -2.756 -2.652 -0.465"}}, {"species": "NCO", "name": "the neutral radical of the isocyanato ligand", "formula": "CNO", "smiles": "[N]=C=O", "spin": "doublet", "⟨S²⟩_in_ωB97M-V": 0.764}], "run_times": ["search over shapes, conformers and spins, with the learned potential OrbMol-v2, 3 runs (3 to 31 atoms): 10 to 291 s each on 4 vCPUs (AMD EPYC).", "PBE0-D3(BJ) relaxations and vibrations, in the DFT code, 2 runs (28 to 31 atoms): 367 to 652 s each on 16 vCPUs (AMD EPYC).", "single points in four functionals, with PBE0's charges and bond orders, in the DFT code, 2 runs (28 to 31 atoms): 205 to 234 s each on 16 vCPUs (AMD EPYC).", "PBE0-D3(BJ) relaxations and vibrations, in the DFT code (3 atoms): 67 s on 4 vCPUs (Intel Xeon).", "single points in four functionals, with PBE0's charges and bond orders, in the DFT code (3 atoms): 20 s on 4 vCPUs (AMD EPYC).", "PBE0 single points without and with spin–orbit coupling, in the DFT code (31 atoms): 29 s on 16 vCPUs (AMD EPYC).", "CCSD(T) in a triple-zeta basis, and MP2 in a quadruple-zeta one, in the DFT code (31 atoms): 60 s on one H200.", "PBE0 single points without and with spin–orbit coupling, in the DFT code (28 atoms): 122 s on 8 vCPUs (AMD EPYC).", "CCSD(T) in a triple-zeta basis, and MP2 in a quadruple-zeta one, in the DFT code (28 atoms): 174 s on one H100.", "PBE0 single points without and with spin–orbit coupling, in the DFT code (3 atoms): 14 s on 4 vCPUs (AMD EPYC).", "CCSD(T) in a triple-zeta basis, and MP2 in a quadruple-zeta one, in the DFT code (3 atoms): 20 s on 4 vCPUs (AMD EPYC).", "PBE0-D3(BJ) single points of the two unrelaxed fragments, in the DFT code (28 atoms): 51 s on 8 vCPUs (AMD EPYC)."]}